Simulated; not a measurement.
{"film": "amorphous In–Ga oxide (In:Ga = 1:2)", "defect": "one added H", "method": "Plane-wave PAW DFT in VASP 6.6.1, with the potentials In_d, Ga_d_GW, Zn, O and H, at 450 eV, in a periodic amorphous cell of about 72 metal atoms, made self-consistent at the one k-point (¼, ¼, ¼). Each run begins with a rough one in PBEsol, which in a charged cell gives a BRMIX warning, as it starts from neutral atoms. Every run is a single point at a structure that r²SCAN relaxed in our DFT code, in a cell that a learned potential had quenched. A defect's structure is a minimum from a search about one site. It needn't be the lowest there, nor its charge the stable one. The cell has one defect for about 100 O, and a uniform background cancels any charge. Its O are matched to the perfect film's by the least movement, which also names any vacant site, and a distance from the defect is from the nearest of that site and its H. The O K edge is the absorption of X-rays by one O's 1s electron, in the dipole approximation, as the mean of three polarisations. The cell is made self-consistent, without spin, with a whole 1s electron or half of one taken from that O and from the cell, in the meta-GGA r²SCAN or LAK. With that density held, the empty levels are found at four special k-points. A line's energy is its level, plus the cost in total energy of the whole hole in the same functional, plus one constant for each method, which puts crystalline ZnO's highest peak at 537.6 eV, the median of seven published spectra, which span 1.1 eV. Lines are Gaussians, 1 eV wide at half height, and there are no vibrations or excitations of a second electron. Everything is for 528 to 548 eV. The edge is where the cross-section first reaches 0.25 Mb, the mean energy is weighted by it, and a peak is a maximum that stands out by 3% of the highest. An initial-state shift is the depth of r²SCAN's 1s level with no hole, less the mean in the perfect cell. For that, the levels of the half of the atoms that lie furthest from the defect are aligned with the perfect cell's. The O is the hydroxyl's, or at a vacancy the one within 4 Å whose level the vacancy changes most, up or down. It's compared with the O at the same site of the perfect film. A film's spectrum would be the mean over all its O. The initial-state shifts aren't corrected for the charged defect's periodic images or background. In, Ga and Zn count as bonded to O within 2.65, 2.35 and 2.5 Å, and to H within 2.45, 2.2 and 2.25, and H to O within 1.3.", "film's_making": "The film is modelled by 8 cubic, periodic and stoichiometric cells of 180 atoms, with no surface and no hydrogen of their own. A learned potential cooled each from a melt, at 10 K/ps from 1,900 to 700 K, at no pressure. r²SCAN relaxed the cells to zero pressure, though a cube keeps a shear stress of about 1 GPa, and aged them: it put a vacancy (neutral, and +2) or a proton at each O, or a hydride beside each metal atom, relaxed, undid that and relaxed again, and kept any form that was over 0.04 eV lower with no O–O or metal–metal bond. A wider search can still find lower ones. A sputtered or ALD film isn't made so, and its structure may differ.", "known_errors": "At three sites in r²SCAN with a whole hole, a 3×3×3 mesh in place of the four k-points changed the cross-section by 1% on average, and moved the edge and peaks by at most 0.1 eV, though a faint peak can come or go. No larger cell was tried, and no second code has repeated a spectrum.", "lab_check": "Six measured peaks of crystalline β-Ga₂O₃, In₂O₃ and Mg(OH)₂ were compared with our nearest ones. On the scale that we had fixed beforehand, from the highest peaks of ZnO and MgO, r²SCAN's with a whole hole were 1.0 eV off on average, or 30% of the peaks' spacing, which misses our bar of 15%. That matched different peaks of MgO, so after seeing the spectra we set the scale here on ZnO alone. On it the miss is 0.5 eV (15%) with a whole hole in either functional, which is no fresh test. Half a hole does as well on the oxides, but gives no separate first peak in the hydroxide. The heights weren't checked, and we found no measured spectrum of a film like these or of a defect.", "series": "O K edges: added H atoms in amorphous In–Ga oxide (In:Ga = 1:2)", "cell": {"name": "cell 3, site 121", "atoms_with_no_defect": "In24 Ga48 O108", "side_Å": 12.97, "film's_density_g/cm³": 5.82}, "charge": "+1", "hydrogen_is": "a hydroxyl", "atoms_within_4_Å_of_the_defect_or_described_below,_by_their_numbers_in_this_cell,_xyz_in_Å": "H 180: 0.00 0.00 0.00; O 94: 0.49 -0.55 -0.65; O 171: -0.39 1.19 1.25; O 121: -0.96 1.42 -1.68; Ga 34: -0.81 -1.76 -1.57; In 18: 1.00 0.92 -2.19; Ga 48: -1.52 2.11 -0.07; In 2: 2.59 -0.48 0.51; O 167: -2.39 -1.15 -0.71; In 22: -1.06 -0.36 2.65; O 77: 1.55 -1.93 1.53; Ga 25: 0.98 2.37 1.75; O 155: -1.21 -2.25 1.77; O 123: 2.38 1.09 1.86; Ga 66: 0.28 -3.15 0.91; O 114: 1.72 2.64 -1.22; O 158: 3.08 0.49 -1.38; O 124: -3.18 1.31 0.31; O 76: -0.58 -3.40 -0.71; O 81: 0.72 -2.29 -2.69; O 112: -0.71 3.74 0.24; O 100: 3.34 -2.03 -0.68", "about_this_form": ["A wider search in r²SCAN has since found a lower form at this site and charge."], "O": "atom 94", "is": "a hydroxyl's O", "neighbours_(and_how_many_O_each_metal_has)": "Ga at 2.00 Å (5 O), In at 2.19 Å (5 O), In at 2.40 Å (6 O); H at 0.986 Å", "from_the_defect_Å": 0.99, "in_the_perfect_film": "Ga at 1.86 Å (5 O), In at 2.09 Å (5 O), In at 2.10 Å (5 O)", "moved_from_there_Å": 0.15, "initial-state_shift_in_r²SCAN_eV": 1.17, "of_which_the_change_from_the_perfect_film_eV": 1.59, "absorption_in_the_perfect_film": {"cross-section_in_Mb_at_every_0.5_eV_from_528_eV": {"r²SCAN, whole hole": "0.00 0.00 0.00 0.00 0.00 0.02 0.06 0.16 0.35 0.57 0.76 0.78 0.66 0.72 0.95 0.97 0.83 0.75 0.69 0.67 0.70 0.69 0.59 0.52 0.51 0.52 0.49 0.46 0.44 0.44 0.46 0.47 0.42 0.35 0.33 0.37 0.38 0.38 0.37 0.35 0.34", "r²SCAN, half a hole": "0.00 0.00 0.00 0.00 0.01 0.04 0.10 0.20 0.33 0.49 0.61 0.61 0.60 0.76 1.04 1.11 0.99 0.89 0.81 0.84 0.93 0.88 0.76 0.66 0.63 0.61 0.59 0.58 0.57 0.58 0.60 0.57 0.48 0.41 0.41 0.42 0.44 0.43 0.41 0.39 0.39", "LAK, whole hole": "0.00 0.00 0.00 0.00 0.00 0.02 0.06 0.17 0.35 0.56 0.75 0.74 0.63 0.74 0.97 0.95 0.80 0.72 0.67 0.65 0.68 0.65 0.57 0.50 0.49 0.50 0.48 0.45 0.44 0.44 0.46 0.47 0.42 0.34 0.32 0.35 0.37 0.38 0.36 0.34 0.32"}, "peaks_in_eV_(and_Mb)": {"r²SCAN, whole hole": "533.3 (0.80), 535.3 (1.00), 538.2 (0.71), 546.4 (0.39)", "r²SCAN, half a hole": "533.2 (0.63), 535.3 (1.12), 538.0 (0.93), 546.1 (0.44)", "LAK, whole hole": "533.2 (0.77), 535.2 (1.00), 538.1 (0.68), 543.4 (0.47), 546.5 (0.38)"}, "edge_eV": {"r²SCAN, whole hole": 531.76, "r²SCAN, half a hole": 531.69, "LAK, whole hole": 531.74}, "mean_energy_eV": {"r²SCAN, whole hole": 538.66, "r²SCAN, half a hole": 538.93, "LAK, whole hole": 538.64}}, "absorption_with_the_defect": {"cross-section_in_Mb_at_every_0.5_eV_from_528_eV": {"r²SCAN, whole hole": "0.00 0.00 0.00 0.00 0.00 0.00 0.00 0.00 0.00 0.02 0.06 0.19 0.41 0.66 0.83 0.77 0.73 0.95 1.23 1.43 1.37 1.10 0.94 0.91 0.94 0.87 0.67 0.51 0.45 0.45 0.45 0.44 0.42 0.38 0.38 0.37 0.31 0.26 0.29 0.35 0.37", "r²SCAN, half a hole": "0.00 0.00 0.00 0.00 0.00 0.00 0.00 0.00 0.01 0.03 0.10 0.22 0.37 0.54 0.63 0.58 0.62 0.87 1.00 0.97 1.01 1.06 1.06 1.08 1.22 1.31 1.18 0.95 0.78 0.69 0.64 0.61 0.55 0.53 0.52 0.43 0.33 0.33 0.37 0.41 0.41", "LAK, whole hole": "0.00 0.00 0.00 0.00 0.00 0.00 0.00 0.00 0.00 0.01 0.05 0.16 0.37 0.61 0.81 0.79 0.73 0.93 1.23 1.44 1.39 1.09 0.90 0.85 0.88 0.86 0.68 0.51 0.43 0.43 0.44 0.43 0.43 0.40 0.39 0.38 0.32 0.26 0.27 0.33 0.36"}, "peaks_in_eV_(and_Mb)": {"r²SCAN, whole hole": "535.1 (0.84), 537.7 (1.45)", "r²SCAN, half a hole": "535.0 (0.63), 540.4 (1.31)", "LAK, whole hole": "535.2 (0.83), 537.7 (1.46)"}, "edge_eV": {"r²SCAN, whole hole": 533.66, "r²SCAN, half a hole": 533.62, "LAK, whole hole": 533.75}, "mean_energy_eV": {"r²SCAN, whole hole": 539.44, "r²SCAN, half a hole": 540.1, "LAK, whole hole": 539.47}}, "change_from_the_perfect_film_eV": {"edge": {"r²SCAN, whole hole": 1.9, "r²SCAN, half a hole": 1.92, "LAK, whole hole": 2.01}, "mean energy": {"r²SCAN, whole hole": 0.79, "r²SCAN, half a hole": 1.17, "LAK, whole hole": 0.82}}, "run_times": ["r²SCAN ground state, with core levels and field gradients, in VASP, 2 runs (180 to 181 atoms): 525 to 1,068 s each on 16 vCPUs (AMD EPYC, Intel Xeon).", "r²SCAN single point with a core hole, and its absorption at that density, in VASP, 2 runs (180 to 181 atoms): 2,472 to 3,192 s each on 16 vCPUs (Intel Xeon).", "r²SCAN single point with half a core hole, and its absorption at that density, in VASP, 2 runs (180 to 181 atoms): 1,678 to 1,829 s each on 16 vCPUs (AMD EPYC, Intel Xeon).", "LAK single point with a core hole, and its absorption at that density, in VASP, 2 runs (180 to 181 atoms): 2,000 to 3,266 s each on 16 vCPUs (AMD EPYC, Intel Xeon).", "LAK ground state, with core levels and field gradients, in VASP, 2 runs (180 to 181 atoms): 642 to 976 s each on 16 vCPUs (AMD EPYC, Intel Xeon)."]}